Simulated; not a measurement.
{"series": "infrared bands: on hydroxylated monoclinic HfO₂(001), with 7.6 bridging OH per nm²: MoO₂Cl₂ loses one Cl after another, the first as it arrives from the gas", "what_changes": "the number of ligands already lost", "about": "These values are gathered from the members' own records, and the series may have further members that aren't given here. A pair of members is compared in the methods that have both. The methods disagree on it if two put it in opposite orders, each by more than any stated margin, and it's otherwise too close to tell if one is within that margin. Signs are counted likewise. A percentage is null where the mean size is within the margin. Agreement between methods doesn't show that they're right.", "quantities": [{"quantity": "the harmonic wavenumber of the highest heavy-atom stretch of O on A and M, after the step, in cm⁻¹", "methods_and_checks": ["Plane-wave PAW DFT on slabs in VASP 6.6.1, with each method's force constants at its own minimum, for the atoms around the named group alone. In the quantity's name, M stands for an added group's central atom, A for one of the face's own atoms other than C, N, O or a chalcogen, and Hal for a halogen. A mean is over r²SCAN+rVV10's modes of that motion, by our code's assignment, whatever their phase or intensity, so neither it nor a highest mode need be where a member's band peaks. The other methods' modes are matched to those. Anharmonicity, which these values lack, lowers a stretch of H by about 4%, or more if it's hydrogen-bonded. Against 27 measured bands of groups on oxides and nitrides, mostly as powders or films, r²SCAN+rVV10's wavenumbers (with anharmonicity for stretches of H, and otherwise harmonic) are a median 1.5% off, or 27 cm⁻¹, with 11 too high. 25 are within 6%, and the worst is 9% off. Of 24 differences of 20 cm⁻¹ or more between like bands, 19 have the right sign, and their median error is 60%. 2 more measured bands couldn't be matched with a calculated one. 1 hadn't finished, and couldn't turn the verdict. That missed our marks, which were a median of 2.5%, nine in ten within 6%, four signs in five, and differences to 50%."], "members": [{"member": "0", "note": "Here it's the highest heavy-atom stretch of O on Hf and Mo.", "r²SCAN+rVV10": 877.0, "rev-vdW-DF2": 847.0, "PBEsol": 863.0}, {"member": "1", "note": "Here it's the highest heavy-atom stretch of O on Hf and Mo.", "r²SCAN+rVV10": 832.0, "rev-vdW-DF2": 806.0, "PBEsol": 812.0}], "agreement": {"margin": 10.0, "all methods": {"on_each_member's_sign": {"agree": 2, "disagree": 0}, "on_each_pair's_order": {"agree": 1, "disagree": 0}}, "rev-vdW-DF2 against r²SCAN+rVV10": {"on_each_member's_sign": {"agree": 2, "disagree": 0}, "on_each_pair's_order": {"agree": 1, "disagree": 0}, "mean_difference": -28.0, "mean_absolute_difference_as_percent_of_the_mean_size": 3.3, "mean_absolute_difference_in_changes_between_members_as_percent_of_their_mean_size": 8.9}, "PBEsol against r²SCAN+rVV10": {"on_each_member's_sign": {"agree": 2, "disagree": 0}, "on_each_pair's_order": {"agree": 1, "disagree": 0}, "mean_difference": -17.0, "mean_absolute_difference_as_percent_of_the_mean_size": 2.0, "mean_absolute_difference_in_changes_between_members_as_percent_of_their_mean_size": 13.3}}}, {"quantity": "the harmonic wavenumber of the highest heavy-atom stretch of O on M, after the step, in cm⁻¹", "methods_and_checks": ["Plane-wave PAW DFT on slabs in VASP 6.6.1, with each method's force constants at its own minimum, for the atoms around the named group alone. In the quantity's name, M stands for an added group's central atom, A for one of the face's own atoms other than C, N, O or a chalcogen, and Hal for a halogen. A mean is over r²SCAN+rVV10's modes of that motion, by our code's assignment, whatever their phase or intensity, so neither it nor a highest mode need be where a member's band peaks. The other methods' modes are matched to those. Anharmonicity, which these values lack, lowers a stretch of H by about 4%, or more if it's hydrogen-bonded. Against 27 measured bands of groups on oxides and nitrides, mostly as powders or films, r²SCAN+rVV10's wavenumbers (with anharmonicity for stretches of H, and otherwise harmonic) are a median 1.5% off, or 27 cm⁻¹, with 11 too high. 25 are within 6%, and the worst is 9% off. Of 24 differences of 20 cm⁻¹ or more between like bands, 19 have the right sign, and their median error is 60%. 2 more measured bands couldn't be matched with a calculated one. 1 hadn't finished, and couldn't turn the verdict. That missed our marks, which were a median of 2.5%, nine in ten within 6%, four signs in five, and differences to 50%."], "members": [{"member": "0", "note": "Here it's the highest heavy-atom stretch of O on Mo.", "r²SCAN+rVV10": 994.0, "rev-vdW-DF2": 962.0, "PBEsol": 977.0}, {"member": "1", "note": "Here it's the highest heavy-atom stretch of O on Mo.", "r²SCAN+rVV10": 1021.0, "rev-vdW-DF2": 986.0, "PBEsol": 1004.0}], "agreement": {"margin": 10.0, "all methods": {"on_each_member's_sign": {"agree": 2, "disagree": 0}, "on_each_pair's_order": {"agree": 1, "disagree": 0}}, "rev-vdW-DF2 against r²SCAN+rVV10": {"on_each_member's_sign": {"agree": 2, "disagree": 0}, "on_each_pair's_order": {"agree": 1, "disagree": 0}, "mean_difference": -33.5, "mean_absolute_difference_as_percent_of_the_mean_size": 3.3, "mean_absolute_difference_in_changes_between_members_as_percent_of_their_mean_size": 11.1}, "PBEsol against r²SCAN+rVV10": {"on_each_member's_sign": {"agree": 2, "disagree": 0}, "on_each_pair's_order": {"agree": 1, "disagree": 0}, "mean_difference": -17.0, "mean_absolute_difference_as_percent_of_the_mean_size": 1.7, "mean_absolute_difference_in_changes_between_members_as_percent_of_their_mean_size": 0.0}}}]}